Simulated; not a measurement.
{"formula": "Ba2CuO2Se", "space_group": "P4/mmm", "property": "a calculation that gave no result", "of": {"calculation": "magnetocrystalline anisotropy", "settings": {"functional": "r2SCAN", "self-consistent": false}}, "method": {"name": "magnetocrystalline anisotropy, for the crystal as relaxed in r²SCAN", "program": "dft"}, "notes": ["The remaining notes are on the crystal's structure and ground state.", "r²SCAN binds monovalent Cu in oxides too weakly against divalent Cu and the metal, by about 0.1 eV for each Cu atom in our test against measurement. So it makes Cu₂O unstable against CuO and Cu, though the real one is stable.", "Without a U, r²SCAN can turn an insulating oxide or halide with moments into a metal."], "caution": "The crystal's structure or ground state is in some doubt; see the notes after the results.", "structure": {"cell": {"a": 4.022, "c": 7.464}, "sites": [["Ba", "2g", 0, 0, 0.2479], ["Cu", "1c", 0.5, 0.5, 0], ["O", "2f", 0, 0.5, 0], ["Se", "1d", 0.5, 0.5, 0.5]], "relaxed_in": "r²SCAN", "starting_structure": "a calculated one from the Materials Project"}, "ground_state": {"method": "r²SCAN", "program": "dft", "energy_above_hull_meV_per_atom": 18, "magnetic_order": "antiferromagnetic"}, "notes_on_the_results": {"notes": ["The anisotropy is not settled, since the spins' response to spin–orbit coupling could not be solved.", "The remaining notes are on the crystal's structure and ground state.", "Only some starts reach its moments, and DFT often gives such a metal moments that the real one lacks, so this one's may not be real."]}, "run_times": {"this_calculation": ["r²SCAN single point with force-theorem magnetic anisotropy, stopped by an error (12 atoms, 245 k-points, spin-polarised): 49 s on 16 vCPUs (AMD EPYC)."]}}